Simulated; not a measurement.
{"property": "hyperfine couplings of a paramagnetic defect, as ESR and ENDOR would see them", "host": "polar orthorhombic HfO₂", "formula": "HfO2", "defect": "N on a site of O next to Si on a site of Hf", "symbol": "N_O–Si_Hf", "charge": 0, "spin_S": "1/2", "lies_on": "site 1 of O's 2 kinds (3 Hf at a mean 2.10 Å in the crystal)", "method": "Every coupling is calculated by DFT, and not measured, in the plane-wave PAW program VASP 6.6.1 (a patched build), with the tensors as in Szász, Hornos, Marsman and Gali (Phys. Rev. B 88, 075202). Each is under its method's name: the screened hybrid HSE06; DD-PBE0, an unscreened hybrid with a share of 1/ε∞ = 0.212 of exact exchange (with ε∞ from r²SCAN in our DFT code); the meta-GGA r²SCAN; or the GGA PBEsol. With less exact exchange a trapped carrier tends to spread further. The cell has 144 sites, on r²SCAN's lattice from our DFT code, with the Γ point alone, a cutoff of 400 eV and the PAW files Hf_sv, N, O and Si_GW. The starting structure and the spin came from an earlier search over sites, shapes and spins, in r²SCAN and HSE06 in our DFT code. HSE06 relaxed it at that spin, aiming at forces under 0.05 eV/Å. Each method was then made self-consistent at that one structure and spin, from HSE06's orbitals. The contact term includes VASP's perturbative term for the core's polarisation at N and O, which VASP finds with a GGA's potential in every method. It leaves out the frozen core's polarisation at Hf and Si. No quadrupole coupling is given for Hf, as the field gradient there depends too much on the PAW file or on spin–orbit coupling. The calculation is scalar-relativistic, with no spin–orbit coupling, and so has no g shift and no orbital term. It has no vibrations either. Nuclear spins, moments and abundances are from EasySpin's table, after Stone (IAEA INDC(NDS)-0658 and 0650).", "lab_check": "For nuclei other than transition-metal guests' own, the method passed its check against 73 measured couplings of 45 centres: HSE06's median error in a coupling's size was 7%, with 65 within 30%. DD-PBE0's was 7%, r²SCAN's 10% and PBEsol's 19%. HSE06's median error in 16 measured quadrupole couplings' sizes was 8%, and 58 of 71 centres had the point group of their source's model. Signs weren't checked, and many of the measured values were read from abstracts or from others' tables. Another 8 measured centres have no finished calculation.", "known_error": "In tests in HSE06 on a few centres, the largest coupling of the atom with the most spin changed by up to 7% in a cell twice as large (5 centres, in SiC, AlN, Si₃N₄ and HfO₂), by up to 3% with a higher cutoff and finer grids (9 centres), and by under 1% when relaxed further (10). In the first two of those tests, weaker couplings changed by up to 11% and 6%. All of those were at the Γ point. For five more centres in smaller cells of InGaZnO₄, In₂O₃ and ZnO, three of them at a mean-value point, the higher cutoff and finer grids changed none by over 4%. In narrower gaps the spin reaches further, and the errors are larger: for Se⁺ in Si, in PBEsol, 512 sites on a mesh changed the nearest Si's coupling by about 20%, and a weaker one by over a factor of two. Each PAW file was tested on a few small radicals or free ions, against all-electron X2C in PySCF in the same functional, with the coupling's operator by our own code. Each isotope below has VASP's error in a for the worst test with s-like spin, and for the worst with pure p or d spin, whose a comes from polarisation alone, where there was such a test. Those errors are percentages of the all-electron HSE06 value, and a positive one lies on the side away from zero. With p or d spin, much of r²SCAN's and PBEsol's difference from HSE06 in a is this error in the core's treatment, so b and the atoms' spins compare the functionals more fairly. The field gradients weren't tested in that way. Quadrupole couplings of B, Zn, Ga, Ge and In may be somewhat off. Searching 61 defects again, with three times the random moves, found a lower state at 7 of their 183 stable charges (4%).", "definitions": "Couplings are for H = S·A·I, with the state's whole spin S, and include the sign of the isotope's magnetic moment. The isotropic part a is the contact term. The axial part b is half of the dipolar principal value of largest size, so an axial tensor has a + 2b along its axis and a − b across it. At g = 2, 28.0 MHz splits a line by 1 mT. Vzz is the electric field gradient's principal value of largest size, and η is |Vxx − Vyy|/|Vzz|. In the methods other than HSE06, b and Vzz are from the principal values whose axes lie nearest to HSE06's. An atom's spin is the net spin, in electrons, of all the space that is nearer to it than to any other atom, so a vacancy's is shared among its neighbours. The parts by angular momentum are those within its PAW sphere, which misses much of a diffuse orbital and can take in some of a neighbour's. Places are in Å from the defect's middle. They and the axes are in the Cartesian frame of the primitive cell below. A small v is a vacancy.", "notes": ["In the search this charge was never the lowest, at any Fermi level in the gap, so it would be seen only out of equilibrium, as after light or irradiation.", "In the search for starts this host's cell held electrons even around isovalent Zr, so a weakly held electron may be partly the host's own."], "structure_in_HSE06": {"in_words": "One Si lies 0.58 Å from a 7-fold site of Hf, with 4 O at 1.69 to 1.97 Å and 1 N at 1.83 Å. One N lies 0.34 Å from a 3-fold site of O, with 1 Si at 1.83 Å, 2 Hf at 2.24 to 2.29 Å and 6 O at 2.40 to 2.88 Å. Those two atoms are 1.83 Å apart.", "atoms_as_element_x_y_z_spin": ["Si -0.71 0.27 0.51 -0.01", "N 0.71 -0.27 -0.51 0.85", "O -0.31 -0.44 1.98 0.00", "O -1.60 -0.92 -0.38 0.07", "O -2.00 1.35 1.11 0.00", "O 0.41 1.74 1.18 0.02", "Hf 1.84 -2.13 0.05 0.00", "Hf 1.42 0.66 -2.49 -0.01", "O 0.44 2.21 -1.40 0.01", "O -0.26 -0.39 -3.21 0.02", "O 0.26 -3.03 -1.22 0.02", "O 2.91 1.51 -1.23 0.02", "O 3.52 -1.10 -0.68 0.01"]}, "spin_on_all_atoms_by_element": {"HSE06": {"Hf": -0.01, "N": 0.85, "O": 0.17, "Si": -0.01}, "DD-PBE0": {"Hf": -0.01, "N": 0.84, "O": 0.18, "Si": -0.01}, "r²SCAN": {"Hf": -0.01, "N": 0.83, "O": 0.19, "Si": -0.01}, "PBEsol": {"Hf": 0.0, "N": 0.77, "O": 0.24, "Si": -0.01}}, "isotopes": {"¹⁴N": {"I": "1", "γ/2π_MHz/T": 3.078, "Q_barn": 0.02044, "natural_abundance_percent": 99.632, "tests_on_radicals": {"with s-like spin": {"all_electron_a_in_HSE06_MHz": 127, "VASP's_error_percent": {"HSE06": 2, "r²SCAN": 13, "PBEsol": 5}}, "with pure p spin": {"all_electron_a_in_HSE06_MHz": 26.2, "VASP's_error_percent": {"HSE06": 6, "r²SCAN": 67, "PBEsol": 22}}, "VASP's_error_in_b_in_HSE06_percent": 3}}, "²⁹Si": {"I": "1/2", "γ/2π_MHz/T": -8.465, "natural_abundance_percent": 4.6832, "tests_on_radicals": {"with s-like spin": {"all_electron_a_in_HSE06_MHz": -416, "VASP's_error_percent": {"HSE06": 1, "r²SCAN": -5, "PBEsol": 2}}, "with pure p spin": {"all_electron_a_in_HSE06_MHz": -145, "VASP's_error_percent": {"HSE06": 3, "r²SCAN": -15, "PBEsol": 8}}, "VASP's_error_in_b_in_HSE06_percent": -1}}, "¹⁷O": {"I": "5/2", "γ/2π_MHz/T": -5.774, "Q_barn": -0.0256, "natural_abundance_percent": 0.038, "tests_on_radicals": {"with s-like spin": {"all_electron_a_in_HSE06_MHz": -275, "VASP's_error_percent": {"HSE06": 3, "r²SCAN": 15, "PBEsol": 6}}, "with pure p spin": {"all_electron_a_in_HSE06_MHz": -58.8, "VASP's_error_percent": {"HSE06": 5, "r²SCAN": 69, "PBEsol": 19}}, "VASP's_error_in_b_in_HSE06_percent": 2}}, "¹⁷⁷Hf": {"I": "7/2", "γ/2π_MHz/T": 1.728, "Q_barn": 3.37, "natural_abundance_percent": 18.6, "tests_on_radicals": {"with pure d spin": "none", "with s-like spin": {"all_electron_a_in_HSE06_MHz": 511, "VASP's_error_percent": {"HSE06": 10, "r²SCAN": 10, "PBEsol": 12}}, "VASP's_error_in_b_in_HSE06_percent": -7}}}, "about_the_shells": "No symmetry was imposed on the runs. The approximate point group has those of the crystal's operations that keep the nearby atoms within 0.07 Å (0.2 Å in a flexible network, if its bonds match), and the main spins and their couplings within 15%, in HSE06 or on a mesh if one was run. Spins and tensors are averaged over it, since the supercell and its k-point often have less symmetry than the defect. Where they split like nuclei by more than that, the group found is too low. A shell is the nuclei of one element that lie about as far from the defect's middle and whose principal values match within about 5% of the largest, by symmetry or by chance. Its values are their mean, and its place, neighbours and axis are those of one of them. Only the defect's own atoms, those with the most spin and the most strongly coupled are given, and none that lies nearly as close to the defect's image in the next cell. The values are for one frozen structure, whose spin can be gathered on fewer atoms than ESR finds. A real centre that hops or tunnels between like distortions shows their average, and one on another of the host's sites may differ.", "approximate_point_group": "C1", "shells": [{"nucleus": "¹⁴N", "count": 1, "role": "the defect's own and the one with the most spin in HSE06", "place_Å": "0.71 -0.27 -0.51", "neighbours": "1 Si at 1.83 Å and 2 Hf at 2.24 to 2.29 Å", "spin_on_each_atom": {"HSE06": 0.849, "DD-PBE0": 0.841, "r²SCAN": 0.833, "PBEsol": 0.765}, "spin_in_its_sphere_in_HSE06": {"s": 0.02, "p": 0.541}, "isotropic_a_MHz": {"HSE06": 26.1, "DD-PBE0": 24.8, "r²SCAN": 51.3, "PBEsol": 19.8}, "core's_part_of_a_in_HSE06_MHz": -39.5, "axial_b_MHz": {"HSE06": 38.8, "DD-PBE0": 38.5, "r²SCAN": 38.7, "PBEsol": 34.8}, "principal_values_in_HSE06_MHz": [104, -12.9, -12.3], "axis_of_b_in_HSE06": "0.66 0.63 0.41", "quadrupole_coupling_eQVzz/h_MHz": {"HSE06": 4.9, "DD-PBE0": 4.88, "r²SCAN": 4.77, "PBEsol": 4.44}, "η_in_HSE06": 0.42}, {"nucleus": "²⁹Si", "count": 1, "role": "the defect's own", "place_Å": "-0.71 0.27 0.51", "from_the_nearest_atom_with_the_most_spin_Å": 1.83, "neighbours": "4 O at 1.69 to 1.97 Å and 1 N at 1.83 Å", "spin_on_each_atom": {"HSE06": -0.012, "DD-PBE0": -0.011, "r²SCAN": -0.014, "PBEsol": -0.01}, "spin_in_its_sphere_in_HSE06": {"s": -0.005, "p": -0.008, "d": -0.001}, "isotropic_a_MHz": {"HSE06": 41.4, "DD-PBE0": 40.4, "r²SCAN": 41.6, "PBEsol": 38.9}, "axial_b_MHz": {"HSE06": 0.84, "DD-PBE0": 0.82, "r²SCAN": 0.85, "PBEsol": 0.83}, "principal_values_in_HSE06_MHz": [43.0, 41.3, 39.8]}, {"nucleus": "¹⁷O", "count": 1, "place_Å": "-1.60 -0.92 -0.38", "from_the_nearest_atom_with_the_most_spin_Å": 2.4, "neighbours": "1 Si at 1.73 Å and 2 Hf at 2.19 to 2.46 Å", "spin_on_each_atom": {"HSE06": 0.069, "DD-PBE0": 0.072, "r²SCAN": 0.077, "PBEsol": 0.099}, "spin_in_its_sphere_in_HSE06": {"s": 0.004, "p": 0.06}, "isotropic_a_MHz": {"HSE06": -30.3, "DD-PBE0": -29.5, "r²SCAN": -32.8, "PBEsol": -25.4}, "core's_part_of_a_in_HSE06_MHz": 9.85, "axial_b_MHz": {"HSE06": -12.3, "DD-PBE0": -12.7, "r²SCAN": -13.6, "PBEsol": -16.2}, "principal_values_in_HSE06_MHz": [-54.9, -18.2, -17.7], "axis_of_b_in_HSE06": "0.98 0.02 -0.21", "quadrupole_coupling_eQVzz/h_MHz": {"HSE06": -4.1, "DD-PBE0": -4.04, "r²SCAN": -3.85, "PBEsol": -3.5}, "η_in_HSE06": 0.72}, {"nucleus": "¹⁷⁷Hf", "count": 1, "place_Å": "1.42 0.66 -2.49", "from_the_nearest_atom_with_the_most_spin_Å": 2.29, "neighbours": "6 O at 2.11 to 2.29 Å and 1 N at 2.29 Å", "spin_on_each_atom": {"HSE06": -0.007, "DD-PBE0": -0.007, "r²SCAN": -0.009, "PBEsol": -0.006}, "spin_in_its_sphere_in_HSE06": {"s": -0.001, "p": -0.001, "d": -0.008}, "isotropic_a_MHz": {"HSE06": -23.1, "DD-PBE0": -22.5, "r²SCAN": -25.3, "PBEsol": -20.1}, "axial_b_MHz": {"HSE06": -0.63, "DD-PBE0": -0.61, "r²SCAN": -0.67, "PBEsol": -0.43}, "principal_values_in_HSE06_MHz": [-24.4, -22.6, -22.4], "axis_of_b_in_HSE06": "-0.35 -0.61 0.71"}, {"nucleus": "¹⁷⁷Hf", "count": 1, "place_Å": "1.84 -2.13 0.05", "from_the_nearest_atom_with_the_most_spin_Å": 2.24, "neighbours": "6 O at 2.10 to 2.22 Å and 1 N at 2.24 Å", "spin_on_each_atom": {"HSE06": -0.003, "DD-PBE0": -0.003, "r²SCAN": -0.005, "PBEsol": -0.001}, "spin_in_its_sphere_in_HSE06": {"s": -0.001, "p": -0.001, "d": -0.005}, "isotropic_a_MHz": {"HSE06": -21.4, "DD-PBE0": -20.7, "r²SCAN": -23.5, "PBEsol": -16.9}, "axial_b_MHz": {"HSE06": -0.67, "DD-PBE0": -0.64, "r²SCAN": -0.7, "PBEsol": -0.47}, "principal_values_in_HSE06_MHz": [-22.8, -21.1, -20.4], "axis_of_b_in_HSE06": "-0.47 0.88 0.07"}, {"nucleus": "¹⁷O", "count": 1, "place_Å": "0.41 1.74 1.18", "from_the_nearest_atom_with_the_most_spin_Å": 2.64, "neighbours": "1 Si at 1.97 Å and 3 Hf at 2.14 to 2.30 Å", "spin_on_each_atom": {"HSE06": 0.023, "DD-PBE0": 0.024, "r²SCAN": 0.025, "PBEsol": 0.028}, "spin_in_its_sphere_in_HSE06": {"s": 0.001, "p": 0.018}, "isotropic_a_MHz": {"HSE06": -8.62, "DD-PBE0": -8.4, "r²SCAN": -9.55, "PBEsol": -6.95}, "core's_part_of_a_in_HSE06_MHz": 2.99, "axial_b_MHz": {"HSE06": -4.15, "DD-PBE0": -4.21, "r²SCAN": -4.51, "PBEsol": -4.68}, "principal_values_in_HSE06_MHz": [-16.9, -4.6, -4.33], "axis_of_b_in_HSE06": "-0.34 0.74 0.58", "quadrupole_coupling_eQVzz/h_MHz": {"HSE06": -1.8, "DD-PBE0": -1.8, "r²SCAN": -1.81, "PBEsol": -1.71}, "η_in_HSE06": 0.61}, {"nucleus": "¹⁷O", "count": 1, "place_Å": "0.26 -3.03 -1.22", "from_the_nearest_atom_with_the_most_spin_Å": 2.88, "neighbours": "4 Hf at 2.11 to 2.27 Å", "spin_on_each_atom": {"HSE06": 0.017, "DD-PBE0": 0.017, "r²SCAN": 0.017, "PBEsol": 0.019}, "spin_in_its_sphere_in_HSE06": {"s": 0.001, "p": 0.013}, "isotropic_a_MHz": {"HSE06": -6.55, "DD-PBE0": -6.39, "r²SCAN": -7.4, "PBEsol": -5.32}, "core's_part_of_a_in_HSE06_MHz": 2.1, "axial_b_MHz": {"HSE06": -2.91, "DD-PBE0": -2.95, "r²SCAN": -3.14, "PBEsol": -3.16}, "principal_values_in_HSE06_MHz": [-12.4, -3.66, -3.63], "axis_of_b_in_HSE06": "0.14 0.98 0.12", "quadrupole_coupling_eQVzz/h_MHz": {"HSE06": -1.56, "DD-PBE0": -1.57, "r²SCAN": -1.6, "PBEsol": -1.53}, "η_in_HSE06": 0.37}, {"nucleus": "¹⁷O", "count": 1, "place_Å": "-0.26 -0.39 -3.21", "from_the_nearest_atom_with_the_most_spin_Å": 2.88, "neighbours": "3 Hf at 2.01 to 2.16 Å", "spin_on_each_atom": {"HSE06": 0.015, "DD-PBE0": 0.015, "r²SCAN": 0.016, "PBEsol": 0.019}, "spin_in_its_sphere_in_HSE06": {"s": 0.001, "p": 0.013}, "isotropic_a_MHz": {"HSE06": -5.94, "DD-PBE0": -5.82, "r²SCAN": -6.68, "PBEsol": -5.23}, "core's_part_of_a_in_HSE06_MHz": 2.09, "axial_b_MHz": {"HSE06": -2.83, "DD-PBE0": -2.88, "r²SCAN": -3.04, "PBEsol": -3.22}, "principal_values_in_HSE06_MHz": [-11.6, -3.15, -3.07], "axis_of_b_in_HSE06": "0.27 0.03 0.96", "quadrupole_coupling_eQVzz/h_MHz": {"HSE06": 1.96, "DD-PBE0": 1.91, "r²SCAN": 1.8, "PBEsol": 1.68}, "η_in_HSE06": 0.83}], "agreement_between_methods": {"about": "Each is against HSE06. The overlap is 1 − Σ|s − s′|/Σ(|s| + |s′|) over all atoms, and is 1 where their spins are the same. The counts and the mean are over the shells above that have a principal value of 5 MHz or more in HSE06, and the mean is of the changes' sizes, in the principal value whose axis lies nearest to that of HSE06's largest. DD-PBE0 has nearly HSE06's share of exact exchange in this host, so their agreement is little test.", "DD-PBE0": {"overlap_of_the_atoms'_spins": 0.99, "shells_with_the_same_sign_of_a": "8 of 8", "same_strongest_shell": true, "mean_change_in_the_largest_principal_value_percent": 1}, "r²SCAN": {"overlap_of_the_atoms'_spins": 0.98, "shells_with_the_same_sign_of_a": "8 of 8", "same_strongest_shell": true, "mean_change_in_the_largest_principal_value_percent": 10}, "PBEsol": {"overlap_of_the_atoms'_spins": 0.92, "shells_with_the_same_sign_of_a": "8 of 8", "same_strongest_shell": true, "mean_change_in_the_largest_principal_value_percent": 9}}, "host_crystal": {"space_group": "Pca2_1", "primitive_cell_Å": ["0.0000 5.0301 0.0000", "0.0000 0.0000 5.0588", "5.2461 0.0000 0.0000"], "supercell_matrix": [[-2, 1, -1], [1, -2, -1], [-1, -2, 1]], "nearest_image_Å": 12.4}, "run_times": ["a rough start in PBEsol or PBEsol+U, an HSE06 relaxation, and the couplings in HSE06 and then in the three other methods, in VASP (144 atoms): 4,374 s on 16 vCPUs (Intel Xeon)."]}